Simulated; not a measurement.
{"material": "amorphous As₃₈Se₃₆Te₂₆", "family": "infrared chalcogenide glasses", "design": {"base": "Te", "second": "Se", "second_percent": 36, "third": "As", "third_percent": 38, "fourth": null, "fourth_percent": 0}, "nominal_atomic_percent": {"As": 38.0, "Se": 36.0, "Te": 26.0}, "method": "One cell of this glass, which learned potentials quenched from the melt and DFT then relaxed. One cell's values scatter about the glass's. The melts were cooled under a load, which was chosen to bring six trial glasses near their measured densities. So fast a quench leaves more disorder than a real glass has, and the composition may really crystallise or unmix. VASP then calculated the cells in r²SCAN+rVV10 at one k-point, without spin. A cell counts as relaxed if no force is over 0.15 eV/Å. A learned potential proposes how the ions follow a strain or a field, and directions in which it slides are pinned. That can leave one cell's modulus a fifth too high. The moduli are Voigt's averages, an upper bound. Neighbours are counted within 0.4 Å of the sum of their covalent radii but not across four-membered rings, and their means are over the atoms. The mean bond length averages each kind of bond's median. The formation energy is from the elements' crystals and molecules, whose runs had their own cutoff and k-meshes, with no correction. The electrons' responses are plain r²SCAN's. The spectrum is of independent electrons on a finer mesh, with the empty bands raised by HSE06's shift. Tauc's line is fitted where α is 100,000 to 400,000 per cm. The index is at 1550 nm, from that spectrum alone. The index leaves out the defects' absorption, below the Tauc gap or under 0.25 eV in r²SCAN. A nearly gapless cell's index can be a fifth from the others'.", "check_against_measurements": {"summary": "Against measurements on chalcogenide films and glasses, this method's mean error, and its root-mean-square error in a change, were: density 3% low and 4% (32 cases, and 1 with no value); Young's modulus 14% low and 20% (32 cases); index 7% high and 11% (18 cases); dielectric constant κ 4% high and 24% (8 cases, and 2 with no value); Tauc gap 22% low and 29% (27 cases). Over amorphous materials of all sorts, they were 1% high and 2% for 50 bond lengths, and 1% high and 13% for 53 coordination numbers. Between like materials the Tauc gap did no better than predicting no change. There were too few cases to judge dielectric constant κ. No formation energy or thermal conductivity was compared.", "properties": {"density": {"bar": "met", "least_change_taken_as_resolved": "10%"}, "Young's modulus": {"bar": "missed, with an error in a change of 20%, against a bar of 13% and 44% for predicting no change", "least_change_taken_as_resolved": "22%"}, "refractive index": {"bar": "missed, with an error in a change of 11%, against a bar of 3.5% and 22% for predicting no change", "least_change_taken_as_resolved": "13%"}, "mean bond length": {"bar": "missed, with an error in a change of 2.7% among films, against a bar of 2% and 22% for predicting no change", "least_change_taken_as_resolved": "4%"}, "mean coordination number": {"bar": "missed, with an error in a change of 13% (15% among films), against a bar of 10% and 69% for predicting no change", "least_change_taken_as_resolved": "17%"}}, "failed": {"Tauc gap, between like materials": "an error in a change of 29%, against a bar of 9% and 24% for predicting no change"}}, "atoms_in_the_cell": {"As": 38, "Se": 36, "Te": 26}, "density_g_per_cm3": 4.893, "youngs_modulus_gpa": 17.839, "mean_coordination": 2.42, "mean_bond_length_angstrom": 2.53, "formation_energy_ev_per_atom": 0.026, "refractive_index": 3.676, "tauc_gap_ev": 0.991, "bulk_modulus_gpa": 14.11, "shear_modulus_gpa": 6.918, "electronic_dielectric_constant": 12.575, "hse06_gap_between_levels_at_gamma_ev": 0.696, "failures": [], "structure_from_the_learned_potential": {"cubic_cell_side_angstrom": 14.434, "positions_angstrom": {"As": [[11.066, 7.735, 8.705], [2.328, 7.275, 12.193], [8.528, 5.168, 4.048], [3.458, 14.317, 6.588], [1.8, 13.831, 3.274], [12.159, 5.426, 1.023], [7.901, 2.008, 9.223], [3.35, 13.894, 10.061], [2.006, 4.897, 4.353], [8.851, 12.992, 4.704], [7.476, 1.801, 3.788], [12.759, 0.11, 9.823], [10.108, 0.439, 13.226], [2.553, 12.617, 13.409], [1.993, 7.684, 5.679], [10.929, 14.113, 8.138], [0.162, 0.969, 0.576], [11.551, 11.759, 8.64], [12.279, 9.706, 11.685], [5.17, 7.697, 3.864], [8.801, 11.395, 0.349], [8.44, 10.574, 4.127], [13.549, 8.219, 13.237], [13.327, 5.801, 5.969], [0.29, 3.977, 2.762], [7.988, 4.965, 11.482], [5.827, 4.386, 4.864], [10.893, 8.834, 1.713], [12.865, 12.634, 13.472], [13.479, 3.152, 8.578], [9.972, 4.057, 8.285], [13.16, 11.851, 5.277], [5.415, 5.454, 2.629], [7.065, 13.535, 6.36], [8.473, 10.366, 8.684], [3.376, 8.02, 8.637], [12.416, 1.776, 1.519], [6.956, 8.841, 7.39]], "Se": [[13.9, 0.302, 12.815], [8.893, 5.91, 7.12], [2.232, 10.318, 14.038], [7.931, 1.401, 6.141], [0.276, 13.212, 1.545], [5.365, 9.368, 9.172], [0.942, 4.611, 6.491], [7.121, 10.863, 2.122], [10.816, 10.858, 2.923], [14.35, 0.916, 8.198], [2.335, 9.604, 7.116], [0.079, 6.036, 1.373], [12.782, 4.374, 4.07], [11.665, 3.076, 6.905], [10.896, 14.395, 1.025], [12.252, 2.368, 10.506], [13.103, 8.671, 9.686], [7.685, 6.057, 2.007], [2.881, 8.435, 3.578], [14.032, 11.38, 11.724], [7.346, 11.638, 12.952], [7.782, 14.053, 2.823], [9.496, 9.195, 14.181], [5.129, 13.897, 4.909], [14.12, 7.899, 4.984], [8.829, 2.709, 11.293], [10.765, 12.746, 12.265], [9.334, 8.606, 10.117], [11.74, 6.631, 13.384], [13.715, 11.853, 7.63], [12.18, 3.381, 14.166], [1.986, 8.837, 10.418], [10.211, 10.539, 7.015], [4.119, 12.657, 8.18], [3.979, 12.125, 11.467], [5.078, 6.404, 5.935]], "Te": [[9.831, 2.961, 3.468], [3.759, 1.428, 1.044], [4.262, 2.266, 7.713], [6.052, 4.234, 13.246], [3.141, 2.092, 12.8], [6.787, 5.022, 9.171], [10.197, 6.905, 5.026], [5.823, 8.202, 11.879], [13.271, 9.66, 0.958], [4.463, 9.96, 0.942], [4.273, 5.981, 10.961], [1.28, 11.675, 4.661], [5.357, 1.428, 10.169], [12.399, 14.298, 4.621], [8.836, 13.953, 9.684], [3.539, 2.797, 4.503], [7.795, 2.73, 0.336], [5.159, 7.413, 0.061], [0.379, 1.172, 4.641], [4.525, 13.224, 0.64], [7.467, 14.424, 13.534], [1.708, 4.141, 14.127], [5.942, 10.514, 5.701], [11.313, 5.48, 10.053], [2.206, 3.716, 10.01], [0.602, 5.219, 11.687]]}}, "structure_relaxed_by_dft": {"cubic_cell_side_angstrom": 14.513, "positions_angstrom": {"As": [[11.07, 7.769, 8.853], [2.298, 7.39, 12.282], [8.514, 5.21, 3.977], [3.418, 0.143, 6.753], [1.814, 13.843, 3.116], [12.096, 5.284, 0.954], [8.173, 2.464, 9.358], [3.387, 13.924, 10.219], [2.028, 4.924, 4.271], [8.809, 13.081, 4.886], [7.444, 1.802, 3.989], [13.077, 0.11, 9.665], [10.189, 0.252, 13.088], [2.53, 12.778, 13.395], [2.069, 7.65, 5.666], [11.206, 14.231, 8.002], [0.05, 0.931, 0.522], [11.603, 11.871, 8.671], [12.481, 9.604, 11.819], [5.277, 7.749, 3.897], [8.885, 11.388, 0.593], [8.336, 10.674, 4.292], [13.639, 8.104, 13.467], [13.464, 5.774, 5.948], [0.257, 3.925, 2.747], [8.115, 5.057, 11.934], [5.853, 4.357, 4.801], [11.023, 8.891, 1.874], [12.938, 12.647, 13.443], [13.493, 3.268, 8.531], [9.958, 4.156, 8.269], [13.232, 11.954, 5.27], [5.458, 5.594, 2.583], [7.017, 13.65, 6.56], [8.495, 10.48, 8.759], [3.448, 8.063, 8.705], [12.335, 1.691, 1.4], [6.908, 8.98, 7.491]], "Se": [[13.976, 0.27, 12.817], [8.953, 6.07, 7.123], [2.111, 10.529, 14.168], [8.052, 1.41, 6.279], [0.185, 13.229, 1.465], [5.354, 9.475, 9.282], [0.982, 4.551, 6.413], [7.078, 10.931, 2.221], [10.811, 10.956, 3.009], [14.496, 1.139, 7.992], [2.368, 9.571, 7.089], [14.45, 5.908, 1.233], [12.857, 4.289, 4.078], [11.57, 3.04, 6.943], [10.871, 14.349, 0.864], [12.528, 2.331, 10.512], [13.211, 8.505, 9.801], [7.732, 6.18, 1.947], [2.958, 8.483, 3.585], [14.177, 11.333, 11.789], [7.474, 11.582, 13.149], [7.748, 14.135, 2.988], [9.567, 9.204, 14.436], [5.087, 14.168, 5.084], [14.278, 7.812, 4.912], [9.092, 2.858, 11.479], [10.894, 12.673, 12.133], [9.45, 8.82, 10.279], [11.635, 6.737, 13.583], [13.779, 11.917, 7.646], [12.119, 3.272, 14.092], [2.038, 8.928, 10.467], [10.212, 10.616, 7.061], [3.814, 12.772, 8.175], [3.906, 12.035, 11.539], [5.111, 6.369, 5.921]], "Te": [[9.74, 2.972, 3.34], [3.714, 1.609, 0.902], [4.505, 2.281, 8.173], [6.05, 4.099, 13.416], [3.316, 2.255, 12.576], [7.027, 5.33, 9.587], [10.281, 6.828, 5.011], [6.092, 7.973, 12.47], [13.344, 9.759, 0.981], [4.308, 10.327, 1.015], [4.358, 6.105, 11.16], [1.277, 11.793, 4.654], [5.672, 0.915, 10.288], [12.537, 14.395, 4.457], [9.059, 14.329, 9.457], [3.608, 2.866, 4.52], [7.696, 2.498, 0.332], [4.759, 7.681, 0.362], [0.458, 1.115, 4.489], [4.54, 13.499, 0.508], [7.557, 14.236, 13.346], [1.55, 3.94, 13.978], [5.926, 10.707, 5.777], [11.255, 5.454, 10.157], [2.423, 3.725, 9.946], [0.663, 5.324, 11.687]]}}, "run_times": ["melt and quench on a learned NEP in LAMMPS, and an anneal on PET-MAD-S 1.6, 6 runs (100 atoms): 705 to 1,149 s each on 4 vCPUs (AMD EPYC, Intel Xeon).", "r²SCAN+rVV10 relaxation in VASP, 6 runs (100 atoms): 589 to 3,080 s each on 16 vCPUs (AMD EPYC, Intel Xeon).", "r²SCAN response to a field in VASP, with no result: 133 s on 16 vCPUs (AMD EPYC).", "r²SCAN+rVV10 elastic constants in VASP, 5 runs (100 atoms): 977 to 1,812 s each on 16 vCPUs (AMD EPYC).", "HSE06 levels in VASP, 4 runs (100 atoms): 174 to 383 s each on 16 vCPUs (AMD EPYC, Intel Xeon).", "r²SCAN optical spectrum in VASP, 4 runs (100 atoms): 600 to 916 s each on 16 vCPUs (AMD EPYC, Intel Xeon).", "r²SCAN response to a field in VASP, 3 runs (100 atoms): 2,297 to 2,952 s each on 16 vCPUs (AMD EPYC).", "r²SCAN+rVV10 force constants in VASP, 2 runs (100 atoms): 462 to 468 s each on 16 vCPUs (Intel Xeon).", "r²SCAN+rVV10 elastic constants in VASP, with no result: 1,485 s on 16 vCPUs (AMD EPYC)."]}